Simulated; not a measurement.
{"formula": "MoRh2Cu", "space_group": "Pmmn", "property": "orbital make-up of the electronic states", "method": {"name": "r²SCAN, with Löwdin's projections of the states", "program": "our DFT code", "known_error": "In our tests on 61 crystals, our DFT code and VASP agreed within 0.05 eV on a centre and 1 point on a share nine times in ten, but another choice of orbitals often changes a share by 10 to 60% of itself, and typically moves a centre by 0.1 eV, or by 0.3 for an early metal's d and 0.7 for a metal's p."}, "notes": ["Our DFT code projects the states on free atoms' orbitals, made orthogonal by Löwdin's method, and our own script averages over energy, so counts and shares are approximate.", "A shell's centre is the mean energy of the middle 80% of its filled states, over all its element's atoms, and its marks are the means around their 10% and 90% points. Its count includes its share of the bonds, so a formally empty shell has one too.", "Energies are from the Fermi level, and states are counted down to −12 eV, or −17 for Mo 4d. A shell may have gaps between its marks, so its centre is a mean and needn't be a level. Weight in a distant band can pull a mark far out, and the centre too.", "Densities of states are of both spins, and are converged to about 5%, except beside narrow peaks and in dips. Those at the Fermi level are averaged over about 0.1 eV, so beside a steep edge they take in its tail.", "The rest of the states lies in shells that aren't named, such as most elements' outer s, or in no orbital, as between the atoms. Most metals' empty p shells aren't projected on, so their neighbours' counts and shares take in part of that weight."], "structure": {"origin_choice": 2, "cell": {"a": 4.324, "b": 5.44, "c": 4.616}, "sites": [["Mo", "2a", 0.25, 0.25, 0.1614], ["Rh", "4e", 0.25, 0.0022, 0.6819], ["Cu", "2b", 0.25, 0.75, 0.178]], "relaxed_in": "r²SCAN", "starting_structure": "a calculated one from the Alexandria database"}, "values": {"filled_shells": {"Mo 4d": {"electrons_per_atom": 5.1, "centre_eV": -3.2, "lower_mark_eV": -5.6, "upper_mark_eV": -0.8}, "Rh 4d": {"electrons_per_atom": 8.2, "centre_eV": -3.14, "lower_mark_eV": -5.3, "upper_mark_eV": -0.9}, "Cu 3d": {"electrons_per_atom": 9.6, "centre_eV": -3.26, "lower_mark_eV": -4.9, "upper_mark_eV": -1.7}}, "states_at_the_fermi_level_per_eV_per_atom": 0.46, "mean_states_per_eV_per_atom_in_ranges_from_the_fermi_level": {"−1.5 to 0 eV": 0.87, "−0.3 to 0 eV": 0.6, "0 to 0.3 eV": 0.45, "0 to 1.5 eV": 0.86}, "shares_at_the_fermi_level_percent": {"Rh 4d": 45, "Mo 4d": 33, "Cu 3d": 8, "the rest": 13}, "states_at_the_fermi_level_per_eV_per_atom_of_its_element": {"Mo 4d": 0.61, "Rh 4d": 0.41, "Cu 3d": 0.14}}, "ground_state": {"method": "r²SCAN", "program": "our DFT code", "energy_above_hull_meV_per_atom": 43, "magnetic_order": "none"}, "notes_on_the_results": {"notes": ["Within 1.5 eV of the Fermi level the density of states, per eV and atom and averaged over about 0.1 eV, is highest (1.27) at +1.15 eV. Within 1.5 eV of the Fermi level it is lowest (0.42) at +0.10 eV."]}, "run_times": {"this_property": ["Our DFT code, r²SCAN single point with density of states (8 atoms, 448 k-points, 2,520-point k-mesh for the density of states): 19 s on 16 vCPUs (AMD EPYC)."]}}